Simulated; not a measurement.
{"formula": "TlBiTe2", "space_group": "R-3m", "property": "relaxed structure and ground state", "method": {"name": "HSEsol", "program": "dft", "in_general": "The crystal is relaxed with density functional theory in a plane-wave PAW code, using HSEsol, a hybrid of PBEsol with a quarter of exact exchange at short range, with spin. DFT starts from a learned potential's guess (PET-MAD or PET-OMat) where that lies near the starting structure, and from the starting structure too where the guess goes far. A few collinear magnetic orders are tried wherever a moment survives, and the relaxation keeps the starting symmetry unless such an order lowers it. All this is at 0 K, for perfectly ordered crystals, without zero-point energy, spin–orbit coupling, a Hubbard U or long-range dispersion forces. Here r²SCAN relaxes each crystal first and searches its magnetic orders. HSEsol then relaxes it again on a coarser k-mesh, and its energy is corrected to the usual mesh by the change that r²SCAN shows between the two. In HSE06, where we tested it, that leaves an error of about 2 meV per atom in an insulator, and up to 20 in a metal. Where both functionals give a crystal no moments and a gap of over 0.15 eV, and r²SCAN shows that the coarser mesh displaces its structure, that is corrected in the same way.", "caveats": ["Spin–orbit coupling, which is left out, may narrow or close this gap. In our tests on 266 insulators with bismuth, pooled over methods from PBE and r²SCAN to hybrids and G₀W₀, it took 0.45 eV off the gap in the median, and up to 1.7.", "HSEsol keeps HSE06's screening length, which HSE06's authors chose partly by its agreement with 13 solids' measured band gaps, and this crystal may have been among them."]}, "values": {"volume_Å3_per_atom": 33.89, "density_g_per_cm3": 8.19, "formation_energy_eV_per_atom": -0.317, "band_gap_eV": 0.57, "least_direct_gap_eV": 0.57, "magnetic_order": "none"}, "structure": {"cell": {"a": 4.487, "c": 23.32}, "sites": [["Tl", "3a", 0, 0, 0], ["Bi", "3b", 0, 0, 0.5], ["Te", "6c", 0, 0, 0.2414]], "relaxed_in": "HSEsol", "starting_structure": "a calculated one from the Materials Project", "before_relaxation": {"space_group": "R-3m", "cell": {"a": 4.553, "c": 23.891}, "sites": [["Tl", "3a", 0, 0, 0], ["Bi", "3b", 0, 0, 0.5], ["Te", "6c", 0, 0, 0.2407]]}}, "measured": ["Measured at an unlisted temperature: a = 4.527 Å and c = 23.118 Å (Hockings and White, Acta Crystallographica 14, 328, 1961; COD 2310403). The relaxed volume is 0.9% smaller. Only the cell is compared, since that entry's coordinates are uncertain."], "notes_on_the_results": {"notes": ["Relaxed TlBiTe₂: space group R-3m, 4 atoms in the primitive cell, 33.89 Å³ per atom, 8.19 g/cm³", "Neighbours: Tl has 6 Te at 3.36 Å [TlTe₆ octahedron, angles 84 to 96°]. Bi has 6 Te at 3.12 Å [BiTe₆ octahedron]. Te has 3 Bi at 3.12 Å and 3 Tl at 3.36 Å.", "Formation energy: −0.317 eV per atom, from hcp Tl (space group P6_3/mmc), rhombohedral Bi (space group R-3m) and trigonal Te (space group P3_121).", "Magnetism: no moments.", "r²SCAN had relaxed the crystal to 35.68 Å³ per atom.", "Band gap (HSEsol): 0.57 eV, direct, at Γ. Spin–orbit coupling, which is left out, may narrow or close this gap. In our tests on 266 insulators with bismuth, pooled over methods from PBE and r²SCAN to hybrids and G₀W₀, it took 0.45 eV off the gap in the median, and up to 1.7. On this structure r²SCAN's gap is 0.54 eV, and direct."]}, "run_times": {"this_calculation": ["r²SCAN single point, 3 runs (4 atoms): from 6 s (64 k-points) to 10 s (392 k-points) on 4 vCPUs (AMD EPYC), summing to 25 s.", "r²SCAN relaxation, 2 runs (4 atoms): 13 s (256 k-points, 3 steps) and 19 s (196 k-points, 6 steps) on 4 vCPUs (AMD EPYC).", "HSEsol relaxation (4 atoms, 64 k-points, 6 steps): 63 s on 16 vCPUs (AMD EPYC).", "r²SCAN single point with band energies, 3 runs (4 atoms, 196 k-points): from 5 s (bands at 19 k-points) to 14 s (bands at 98 k-points) on 4 vCPUs (AMD EPYC), summing to 24 s.", "HSEsol single point with band energies (4 atoms, 108 k-points, bands at 2 k-points): 41 s on 16 vCPUs (AMD EPYC).", "Together these used 33 vCPU-minutes."]}}